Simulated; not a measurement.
{"formula": "Zr3Ti", "space_group": "Imm2", "property": "optical response and colour of a metal", "method": {"name": "r²SCAN", "program": "dft", "known_error": "In our tests on 21 metals, its reflectance near 633 nm missed the measured one by 4 percentage points in the median, but by 19 to 28 in copper, TiN and AuAl₂, and in an earlier test by 38 in VN."}, "notes": ["The spectrum is that of independent particles, without local fields or spin–orbit coupling. The free electrons' damping isn't calculated, but taken as 0.1 eV. The transitions between bands are smeared by 0.1 eV, and their lifetimes, which would smooth peaks and dips, are left out.", "A reflectance is a flat surface's at normal incidence, and the colour is that of its mirror reflection in daylight. They and ε are means over polarisations. The film is free-standing and has that mean ε, and the sunlight is AM1.5G. The sphere is far smaller than the wavelength, and a value for a range is a mean over photon energy.", "The lowest plasmon is taken as the first energy at which ε₁ rises through zero with an ε₂ under 2, or under 5 if that zero is sharp. The strongest peak of energy loss can lie far higher. Over 8 eV ε₁ often grazes zero, so the plasmon can be many eV wide, and another zero could have counted. Its energy hasn't been tested against measurement."], "caution": "The crystal's structure or ground state is in some doubt; see the notes after the results.", "values": {"unscreened_plasma_energy_of_free_electrons_eV": 3.7, "least_unscreened_plasma_energy_over_polarisations_eV": 3.5, "polarisation_of_plasmon_and_onset": "none, as they are those of the mean ε", "lowest_plasmon_eV": 9.56, "interband_onset_eV": null, "reflectance_percent": {"450 nm": 61, "550 nm": 63, "633 nm": 63, "650 nm": 63}, "permittivity_at_633_nm": {"ε1": -3.6, "ε2": 30}, "interband_ε2": {"0.5 eV": 49, "0.75 eV": 58, "1 eV": 45, "1.25 eV": 45, "1.5 eV": 36, "2 eV": 30, "3 eV": 16, "5 eV": 7.7}, "plasmonic_quality_−ε1/ε2_at_633_nm": 0.12, "colour_CIELAB": {"L*": 83, "a*": 1, "b*": 2, "C*": 2}, "sunlight_absorbed_by_an_opaque_piece_percent": 37, "daylight_through_a_10_nm_film_percent": 16, "width_of_hyperbolic_range_eV": 0.0, "absorption_of_a_small_sphere_in_water_um2_per_um3": {"400 to 700 nm": 12, "700 to 1350 nm": 3.6}, "mean_interband_ε2_from_800_to_2500_nm": 48}, "structure": {"cell": {"a": 3.184, "b": 10.058, "c": 5.493}, "sites": [["Zr", "2a", 0, 0, 0], ["Zr", "4d", 0, 0.2435, 0.3455], ["Ti", "2b", 0, 0.5, 0.0174]], "relaxed_in": "r²SCAN", "starting_structure": "a calculated one from the Alexandria database"}, "ground_state": {"method": "r²SCAN", "program": "dft", "energy_above_hull_meV_per_atom": 61, "magnetic_order": "none"}, "notes_on_the_results": {"notes": ["The free electrons' plasma energy is 3.70 eV (3.8 along a, 3.5 along b and 3.8 along c). The mean ε₁ first rises through zero at 0.47 eV, but with an ε₂ of 58 that is too damped to count as a plasmon. The lowest zero that is sharp, or has little loss, is the plasmon at 9.56 eV. By axis, the lowest plasmons are: 7.88 eV (a zero at 0.54 eV is too damped) along a, none under 8 eV (a zero at 0.38 eV is too damped) along b and none under 8 eV (a zero at 0.51 eV is too damped) along c.", "Up to 8 eV, the mean ε₂ of the transitions between bands has a local peak of 63 at 0.7 eV. It is already over 1 at 0.3 eV, the lowest energy that is looked at, so no onset is given. A clear window, in which it stays under 1 just above the plasmon, is looked for only where the plasmon lies under 5 eV.", "At 633 nm, by axis, ε is 5.4 + 31i along a, −19 + 30i along b and 2.8 + 30i along c. Depending on the polarisation, it reflects 58% along a, 73% along b and 59% along c, a contrast of 15 points.", "The absorption of a small sphere of it in water has no strong, clear peak between 0.5 and 5 eV, but rises to 65 μm² per μm³ by 5 eV. The sphere's plasmon needs ε₁ near −3.5 and a small ε₂.", "From 1.25 eV to 2.09 eV, ε₁ is negative for one polarisation and positive for another, and that is the widest of several such stretches. But to count as hyperbolic it has to be larger in size than ε₂ in both, and no such range is 0.05 eV wide. Within that stretch it comes nearest at 1.88 eV, where ε is 6.1 + 29i along a, −18 + 35i along b and 3.5 + 30i along c.", "The remaining notes are on the crystal's structure and ground state.", "Another structure of this formula, one built by analogy with a form of HfZr₃, in space group P6_3/mmc, lies 18 meV per atom below the crystal."]}, "run_times": {"this_property": ["r²SCAN single point with independent-particle optics (4 atoms, 768 k-points, 384-point k-mesh for the optics, 72 bands, k·p interpolation between the k-points): 44 s on 4 vCPUs (Intel Xeon)."]}}